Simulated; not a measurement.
{"formula": "Cu4MnSe4", "space_group": "I-42m", "property": "magnetic ground state among collinear orders", "method": {"name": "r²SCAN", "program": "dft", "known_error": "On metals of V to Ni other than oxides and halides in our tests, it told rightly whether a magnet has a net moment or is an antiferromagnet in 82 of 96, made strong magnets' net moments 14% too large on average, and gave moments to 13 of 22 that have no magnetic order. Its competing phases and elements may have used one too. Put on one zero, their energies agreed within 0.13 meV per atom in nine of ten, but about one magnetic run in fifty ended in another state."}, "notes": ["The moments are spins alone, and a site's is that within a sphere whose radius is about 0.4 of its atom's shortest bond.", "A label such as Cu1 counts that element's sites, in the structure's order.", "The polarisation is averaged over about 0.1 eV.", "Moments that are too large can reverse the polarisation's sign, as they do in iron.", "In our tests r²SCAN made most magnetic metals' net moments too large, a few by over half. A weak moment can be several times too large, and even a large one may not be real."], "caution": "Some of these results are doubtful; see the notes after them.", "values": {"magnetic_order": "ferromagnetic", "kind_of_order_is_decided_in_this_method": true, "net_moment_μB_per_formula_unit": 3.13, "magnetisation_T": 0.21, "site_moments_μB": {"Cu1": -0.12, "Cu2": -0.13, "Mn": 3.75, "Se": -0.07}, "spin_polarisation_at_fermi_level_percent": 52, "list_of_orders": [{"order": "parallel spins", "energy_meV_per_magnetic_atom": 0}, {"order": "spins opposed in all of the Mn–Mn pairs at 5.57 Å and half at 6.87 Å", "energy_meV_per_magnetic_atom": 21}, {"order": "spins opposed in half of the Mn–Mn pairs at 5.57 Å and 1/4 at 6.87 Å", "energy_meV_per_magnetic_atom": 30}, {"order": "spins opposed in half of the Mn–Mn pairs at 5.57 Å and half at 6.87 Å", "energy_meV_per_magnetic_atom": 64}]}, "structure": {"cell": {"a": 5.568, "c": 11.256}, "sites": [["Cu", "4c", 0, 0.5, 0], ["Cu", "4e", 0, 0, 0.2423], ["Mn", "2a", 0, 0, 0], ["Se", "8i", 0.244, 0.244, 0.3739]], "relaxed_in": "r²SCAN", "starting_structure": "a calculated one from the Alexandria database"}, "ground_state": {"method": "r²SCAN", "program": "dft", "energy_above_hull_meV_per_atom": 21}, "notes_on_the_results": {"notes": ["By their coarse meshes of k-points, the list's energies can be several meV off.", "This is the lowest state found from seven collinear starts. The list's distances and energies, per Mn, are from rougher runs with fewer k-points, on the structure relaxed from parallel spins. With the two compared states relaxed and with the full k-points, the best other state lies 23 meV per Mn higher. The list leaves out further states, from +69 up.", "It isn't a half-metal: the minority spin has a gap of 1.59 eV, but the Fermi level lies 0.12 eV below it."]}}